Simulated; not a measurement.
{"material": "amorphous Si₀.₈Nb₀.₂O₂.₁ on 4H-SiC", "family": "amorphous insulators on GaN and silicon carbide", "design": {"channel": "4H-SiC", "host": "Si", "guest": "Nb", "share": 0.2, "nitrogen": 0}, "what": "one periodic stack of amorphous Si₀.₈Nb₀.₂O₂.₁ and 4H-SiC(0001), with two interfaces", "formula": "Nb6C120H24O75Si144", "method": "Quenched from the melt with the learned potential PET-MAD, and partly relaxed in r²SCAN with the channel's inner planes held. The barriers use this stack's line-up, HSE06 edges for the channel, and dielectric-dependent PBE0 edges for the vibrating glass. The channel is two mirrored halves, whose backs are capped with hydrogen and face each other across a gap.", "check_against_measurements": {"summary": "Barriers for holes were compared with 18 photoemission values from three groups, mostly of simple oxides on GaN. A change of insulator within one group's values was 0.63 eV off, against 1.03 eV for predicting no change, but among the metal oxides alone it was hardly better than predicting no change. Barriers for electrons failed the same check (1.6 eV off, no better than no change), and oxynitrides, the interface's own dipole and the other properties are unchecked.", "properties": {"barrier for holes": {"bar": "missed, with an error in a change of 0.63 eV, where 0.5 was allowed and predicting no change gives 1.03", "least_change_taken_as_resolved": "0.65 eV"}}, "failed": {"barrier for electrons": "an error in a change of 1.63 eV, against a bar of 0.50 and 1.60 for predicting no change"}}, "known_limit": "Against 12 measured cases on GaN and SiC, ten of this method's conduction edges were within about 0.8 eV, as often high as low. MgO's was about 3 eV too low, and that of an oxide of Al and Ti 1.5 eV too high. So a change in the barrier for electrons between insulators was no better than predicting none.", "caveats": ["By our own rule, a cell is partly crystallised if its cations' strongest Bragg peak is over half a perfect crystal's. Glassy ones have 0.15 to 0.4 of it, and some lie between.", "The hybrid's gaps of these glasses can miss those of real films by about 2 eV either way. Silica's is 9.9 eV against a measured 8.9 (Afanas'ev and Stesmans, 2000), and MgO's barriers on GaN are 2.3 eV for holes and 0.1 for electrons, against a measured 1.2 and 2.8 (Supardan and colleagues, 2019)."], "against_photoemission": "This very pair wasn't compared. In the check's SiO₂ on 4H-SiC, the insulator's conduction edge over the channel's valence edge is 0.13 eV above one group's measured value, and the barrier for holes is 0.88 eV above one group's measured value. This design may miss by another amount.", "quench_ps": 13.8, "partly_crystallised": false, "strongest_bragg_peak_of_the_cations": 0.24, "barriers_ev": {"electrons": 1.465, "holes": 2.918}, "r2scan_gap_at_one_k_point_ev": 2.209, "largest_force_left_ev_angstrom": 0.066, "structure_from_learned_potential": {"lattice_angstrom": [[9.228, 5.328, 0.0], [-9.228, 5.328, 0.0], [0.0, 0.0, 45.257]], "sites_fractional": [["Si", 0.0045, 0.5073, 0.6061], ["Si", 0.1601, 0.8364, 0.606], ["Si", 0.0003, 0.0016, 0.6029], ["Si", 0.1633, 0.3307, 0.6057], ["Si", 0.3306, 0.6642, 0.6056], ["Si", 0.3316, 0.1707, 0.608], ["Si", 0.5018, 0.5064, 0.6073], ["Si", 0.6712, 0.8453, 0.606], ["Si", 0.4944, 0.0003, 0.6047], ["Si", 0.6676, 0.3268, 0.6082], ["Si", 0.8298, 0.6694, 0.6068], ["Si", 0.8361, 0.1706, 0.6023], ["C", 0.1682, 0.6727, 0.5917], ["C", 0.3285, 0.0029, 0.5924], ["C", 0.1688, 0.1691, 0.591], ["C", 0.3319, 0.4977, 0.5925], ["C", 0.4982, 0.8336, 0.5927], ["C", 0.5026, 0.3361, 0.5945], ["C", 0.6659, 0.6729, 0.5925], ["C", 0.8345, 0.0033, 0.5897], ["C", 0.6651, 0.165, 0.5911], ["C", 0.8317, 0.5, 0.5942], ["C", 0.9951, 0.8321, 0.5911], ["C", 0.0028, 0.3401, 0.591], ["Si", 0.167, 0.668, 0.55], ["Si", 0.3319, 0.0007, 0.5503], ["Si", 0.1678, 0.1675, 0.5497], ["Si", 0.333, 0.499, 0.5503], ["Si", 0.4997, 0.8331, 0.5502], ["Si", 0.5005, 0.3338, 0.5511], ["Si", 0.6666, 0.6679, 0.5504], ["Si", 0.8331, 0.9999, 0.5489], ["Si", 0.6662, 0.1666, 0.5496], ["Si", 0.8325, 0.4996, 0.5509], ["Si", 0.9988, 0.8326, 0.5496], ["Si", 0.0011, 0.3351, 0.5496], ["C", 0.1667, 0.5, 0.5361], ["C", 0.3333, 0.8333, 0.5361], ["C", 0.1667, 1.0, 0.5361], ["C", 0.3333, 0.3333, 0.5361], ["C", 0.5, 0.6667, 0.5361], ["C", 0.5, 0.1667, 0.5361], ["C", 0.6667, 0.5, 0.5361], ["C", 0.8333, 0.8333, 0.5361], ["C", 0.6667, 1.0, 0.5361], ["C", 0.8333, 0.3333, 0.5361], ["C", 0.0, 0.6667, 0.5361], ["C", 0.0, 0.1667, 0.5361], ["Si", 0.1667, 0.5, 0.4943], ["Si", 0.3333, 0.8333, 0.4943], ["Si", 0.1667, 1.0, 0.4943], ["Si", 0.3333, 0.3333, 0.4943], ["Si", 0.5, 0.6667, 0.4943], ["Si", 0.5, 0.1667, 0.4943], ["Si", 0.6667, 0.5, 0.4943], ["Si", 0.8333, 0.8333, 0.4943], ["Si", 0.6667, 1.0, 0.4943], ["Si", 0.8333, 0.3333, 0.4943], ["Si", 0.0, 0.6667, 0.4943], ["Si", 0.0, 0.1667, 0.4943], ["C", 0.1667, 0.6667, 0.4803], ["C", 0.3333, 0.0, 0.4803], ["C", 0.1667, 0.1667, 0.4803], ["C", 0.3333, 0.5, 0.4803], ["C", 0.5, 0.8333, 0.4803], ["C", 0.5, 0.3333, 0.4803], ["C", 0.6667, 0.6667, 0.4803], ["C", 0.8333, 0.0, 0.4803], ["C", 0.6667, 0.1667, 0.4803], ["C", 0.8333, 0.5, 0.4803], ["C", 0.0, 0.8333, 0.4803], ["C", 0.0, 0.3333, 0.4803], ["Si", 0.1667, 0.6667, 0.4386], ["Si", 0.3333, 0.0, 0.4386], ["Si", 0.1667, 0.1667, 0.4386], ["Si", 0.3333, 0.5, 0.4386], ["Si", 0.5, 0.8333, 0.4386], ["Si", 0.5, 0.3333, 0.4386], ["Si", 0.6667, 0.6667, 0.4386], ["Si", 0.8333, 0.0, 0.4386], ["Si", 0.6667, 0.1667, 0.4386], ["Si", 0.8333, 0.5, 0.4386], ["Si", 0.0, 0.8333, 0.4386], ["Si", 0.0, 0.3333, 0.4386], ["C", 1.0, 0.5, 0.4248], ["C", 0.1667, 0.8333, 0.4248], ["C", 0.0, 0.0, 0.4248], ["C", 0.1667, 0.3333, 0.4248], ["C", 0.3333, 0.6667, 0.4248], ["C", 0.3333, 0.1667, 0.4248], ["C", 0.5, 0.5, 0.4248], ["C", 0.6667, 0.8333, 0.4248], ["C", 0.5, 1.0, 0.4248], ["C", 0.6667, 0.3333, 0.4248], ["C", 0.8333, 0.6667, 0.4248], ["C", 0.8333, 0.1667, 0.4248], ["Si", 1.0, 0.5, 0.383], ["Si", 0.1667, 0.8333, 0.383], ["Si", 0.0, 0.0, 0.383], ["Si", 0.1667, 0.3333, 0.383], ["Si", 0.3333, 0.6667, 0.383], ["Si", 0.3333, 0.1667, 0.383], ["Si", 0.5, 0.5, 0.383], ["Si", 0.6667, 0.8333, 0.383], ["Si", 0.5, 1.0, 0.383], ["Si", 0.6667, 0.3333, 0.383], ["Si", 0.8333, 0.6667, 0.383], ["Si", 0.8333, 0.1667, 0.383], ["C", 0.1667, 0.6667, 0.369], ["C", 0.3333, 0.0, 0.369], ["C", 0.1667, 0.1667, 0.369], ["C", 0.3333, 0.5, 0.369], ["C", 0.5, 0.8333, 0.369], ["C", 0.5, 0.3333, 0.369], ["C", 0.6667, 0.6667, 0.369], ["C", 0.8333, 0.0, 0.369], ["C", 0.6667, 0.1667, 0.369], ["C", 0.8333, 0.5, 0.369], ["C", 0.0, 0.8333, 0.369], ["C", 0.0, 0.3333, 0.369], ["H", 0.1667, 0.6667, 0.3454], ["H", 0.3333, 0.0, 0.3454], ["H", 0.1667, 0.1667, 0.3454], ["H", 0.3333, 0.5, 0.3454], ["H", 0.5, 0.8333, 0.3454], ["H", 0.5, 0.3333, 0.3454], ["H", 0.6667, 0.6667, 0.3454], ["H", 0.8333, 0.0, 0.3454], ["H", 0.6667, 0.1667, 0.3454], ["H", 0.8333, 0.5, 0.3454], ["H", 0.0, 0.8333, 0.3454], ["H", 0.0, 0.3333, 0.3454], ["Si", 0.0012, 0.5015, 0.0005], ["Si", 0.1693, 0.8333, 0.0], ["Si", 0.0097, 0.0052, 0.9998], ["Si", 0.1646, 0.3299, 0.0011], ["Si", 0.3354, 0.6605, 0.9991], ["Si", 0.3384, 0.1763, 0.9998], ["Si", 0.5032, 0.5031, 0.0015], ["Si", 0.6711, 0.837, 0.0011], ["Si", 0.5025, 1.0, 0.0001], ["Si", 0.6647, 0.3363, 0.9996], ["Si", 0.8402, 0.6692, 0.9997], ["Si", 0.833, 0.1664, 0.0005], ["C", 0.1713, 0.6668, 0.0136], ["C", 0.3358, 0.0036, 0.012], ["C", 0.1707, 0.1687, 0.015], ["C", 0.3335, 0.4973, 0.0144], ["C", 0.4997, 0.831, 0.0139], ["C", 0.503, 0.3376, 0.0149], ["C", 0.6724, 0.67, 0.0133], ["C", 0.8395, 0.0026, 0.0141], ["C", 0.6668, 0.1692, 0.0138], ["C", 0.8337, 0.5003, 0.0138], ["C", 0.0039, 0.8358, 0.0139], ["C", 0.9993, 0.3341, 0.0135], ["Si", 0.1679, 0.6668, 0.0555], ["Si", 0.3336, 0.0006, 0.055], ["Si", 0.1674, 0.1669, 0.0561], ["Si", 0.3331, 0.4994, 0.0559], ["Si", 0.4993, 0.8326, 0.0556], ["Si", 0.5004, 0.3339, 0.0561], ["Si", 0.6682, 0.6675, 0.0556], ["Si", 0.8348, 0.0005, 0.0557], ["Si", 0.6667, 0.1674, 0.0556], ["Si", 0.833, 0.4998, 0.0556], ["Si", 0.0005, 0.8338, 0.0556], ["Si", 0.9995, 0.3334, 0.0556], ["C", 0.1667, 0.5, 0.0694], ["C", 0.3333, 0.8333, 0.0694], ["C", 0.1667, 1.0, 0.0694], ["C", 0.3333, 0.3333, 0.0694], ["C", 0.5, 0.6667, 0.0694], ["C", 0.5, 0.1667, 0.0694], ["C", 0.6667, 0.5, 0.0694], ["C", 0.8333, 0.8333, 0.0694], ["C", 0.6667, 1.0, 0.0694], ["C", 0.8333, 0.3333, 0.0694], ["C", 0.0, 0.6667, 0.0694], ["C", 0.0, 0.1667, 0.0694], ["Si", 0.1667, 0.5, 0.1113], ["Si", 0.3333, 0.8333, 0.1113], ["Si", 0.1667, 1.0, 0.1113], ["Si", 0.3333, 0.3333, 0.1113], ["Si", 0.5, 0.6667, 0.1113], ["Si", 0.5, 0.1667, 0.1113], ["Si", 0.6667, 0.5, 0.1113], ["Si", 0.8333, 0.8333, 0.1113], ["Si", 0.6667, 1.0, 0.1113], ["Si", 0.8333, 0.3333, 0.1113], ["Si", 0.0, 0.6667, 0.1113], ["Si", 0.0, 0.1667, 0.1113], ["C", 0.1667, 0.6667, 0.1252], ["C", 0.3333, 0.0, 0.1252], ["C", 0.1667, 0.1667, 0.1252], ["C", 0.3333, 0.5, 0.1252], ["C", 0.5, 0.8333, 0.1252], ["C", 0.5, 0.3333, 0.1252], ["C", 0.6667, 0.6667, 0.1252], ["C", 0.8333, 0.0, 0.1252], ["C", 0.6667, 0.1667, 0.1252], ["C", 0.8333, 0.5, 0.1252], ["C", 0.0, 0.8333, 0.1252], ["C", 0.0, 0.3333, 0.1252], ["Si", 0.1667, 0.6667, 0.1669], ["Si", 0.3333, 0.0, 0.1669], ["Si", 0.1667, 0.1667, 0.1669], ["Si", 0.3333, 0.5, 0.1669], ["Si", 0.5, 0.8333, 0.1669], ["Si", 0.5, 0.3333, 0.1669], ["Si", 0.6667, 0.6667, 0.1669], ["Si", 0.8333, 0.0, 0.1669], ["Si", 0.6667, 0.1667, 0.1669], ["Si", 0.8333, 0.5, 0.1669], ["Si", 0.0, 0.8333, 0.1669], ["Si", 0.0, 0.3333, 0.1669], ["C", 1.0, 0.5, 0.1807], ["C", 0.1667, 0.8333, 0.1807], ["C", 0.0, 0.0, 0.1807], ["C", 0.1667, 0.3333, 0.1807], ["C", 0.3333, 0.6667, 0.1807], ["C", 0.3333, 0.1667, 0.1807], ["C", 0.5, 0.5, 0.1807], ["C", 0.6667, 0.8333, 0.1807], ["C", 0.5, 1.0, 0.1807], ["C", 0.6667, 0.3333, 0.1807], ["C", 0.8333, 0.6667, 0.1807], ["C", 0.8333, 0.1667, 0.1807], ["Si", 1.0, 0.5, 0.2225], ["Si", 0.1667, 0.8333, 0.2225], ["Si", 0.0, 0.0, 0.2225], ["Si", 0.1667, 0.3333, 0.2225], ["Si", 0.3333, 0.6667, 0.2225], ["Si", 0.3333, 0.1667, 0.2225], ["Si", 0.5, 0.5, 0.2225], ["Si", 0.6667, 0.8333, 0.2225], ["Si", 0.5, 1.0, 0.2225], ["Si", 0.6667, 0.3333, 0.2225], ["Si", 0.8333, 0.6667, 0.2225], ["Si", 0.8333, 0.1667, 0.2225], ["C", 0.1667, 0.6667, 0.2365], ["C", 0.3333, 0.0, 0.2365], ["C", 0.1667, 0.1667, 0.2365], ["C", 0.3333, 0.5, 0.2365], ["C", 0.5, 0.8333, 0.2365], ["C", 0.5, 0.3333, 0.2365], ["C", 0.6667, 0.6667, 0.2365], ["C", 0.8333, 0.0, 0.2365], ["C", 0.6667, 0.1667, 0.2365], ["C", 0.8333, 0.5, 0.2365], ["C", 0.0, 0.8333, 0.2365], ["C", 0.0, 0.3333, 0.2365], ["H", 0.1667, 0.6667, 0.2601], ["H", 0.3333, 0.0, 0.2601], ["H", 0.1667, 0.1667, 0.2601], ["H", 0.3333, 0.5, 0.2601], ["H", 0.5, 0.8333, 0.2601], ["H", 0.5, 0.3333, 0.2601], ["H", 0.6667, 0.6667, 0.2601], ["H", 0.8333, 0.0, 0.2601], ["H", 0.6667, 0.1667, 0.2601], ["H", 0.8333, 0.5, 0.2601], ["H", 0.0, 0.8333, 0.2601], ["H", 0.0, 0.3333, 0.2601], ["O", 0.4851, 0.4731, 0.8115], ["O", 0.3376, 0.3965, 0.9256], ["Si", 0.0303, 0.6366, 0.8275], ["Si", 0.1304, 0.4748, 0.7226], ["O", 0.1117, 0.7569, 0.8025], ["Si", 0.3086, 0.0649, 0.882], ["O", 0.3482, 0.2087, 0.9643], ["O", 0.1388, 0.1851, 0.8104], ["O", 0.1513, 0.9859, 0.7743], ["O", 0.685, 0.928, 0.8533], ["O", 0.6723, 0.9957, 0.9168], ["O", 0.0019, 0.5208, 0.9645], ["O", 0.8366, 0.4756, 0.7308], ["O", 0.6686, 0.2891, 0.6439], ["Si", 0.584, 0.1373, 0.6638], ["O", 0.0297, 0.5294, 0.6419], ["O", 0.6873, 0.8732, 0.6423], ["O", 0.5121, 0.5297, 0.6434], ["O", 0.2818, 0.4811, 0.7305], ["O", 0.9589, 0.731, 0.7549], ["Si", 0.4996, 0.3821, 0.7843], ["Nb", 0.1614, 0.1865, 0.9363], ["O", 0.2184, 0.1159, 0.8605], ["Si", 0.0307, 0.8269, 0.7838], ["Si", 0.0092, 0.6662, 0.9503], ["O", 0.7734, 0.828, 0.8974], ["O", 0.641, 0.3438, 0.9634], ["O", 0.2029, 0.615, 0.8825], ["Si", 0.1374, 0.8318, 0.6773], ["O", 0.0435, 0.7138, 0.8589], ["Si", 0.516, 0.6135, 0.8306], ["O", 0.0441, 0.0285, 0.9639], ["O", 0.4878, 0.1675, 0.687], ["O", 0.3655, 0.6068, 0.8391], ["O", 0.8184, 0.6743, 0.643], ["Si", 0.3226, 0.3538, 0.7325], ["Si", 0.975, 0.6384, 0.7283], ["O", 0.3392, 0.6312, 0.9627], ["O", 0.0016, 0.0184, 0.6386], ["O", 0.3231, 0.2797, 0.7007], ["Si", 0.2132, 0.1517, 0.7824], ["O", 0.6178, 0.7507, 0.8101], ["Si", 0.4118, 0.5585, 0.9417], ["Nb", 0.8192, 0.3111, 0.7525], ["O", 0.5896, 0.6149, 0.8624], ["O", 0.1142, 0.6127, 0.7338], ["Si", 0.9878, 0.1526, 0.6527], ["O", 0.6675, 0.3137, 0.8428], ["Si", 0.2064, 0.5193, 0.8534], ["O", 0.3148, 0.6393, 0.6414], ["O", 0.0911, 0.5246, 0.8307], ["O", 0.8671, 0.6706, 0.9636], ["Si", 0.6314, 0.6677, 0.8964], ["Si", 0.6684, 0.9976, 0.9513], ["Si", 0.3348, 0.1597, 0.6803], ["O", 0.7626, 0.1815, 0.8764], ["Si", 0.1342, 0.723, 0.8877], ["O", 0.8396, 0.3213, 0.7956], ["Nb", 0.6681, 0.6488, 0.6707], ["O", 0.9936, 0.3284, 0.7359], ["O", 0.1519, 0.8098, 0.9641], ["O", 0.8105, 0.1431, 0.9647], ["O", 0.5238, 0.9974, 0.9642], ["O", 0.6708, 0.8558, 0.9652], ["O", 0.9185, 0.8456, 0.8051], ["O", 0.6508, 0.5294, 0.6973], ["O", 0.6843, 0.8133, 0.6941], ["O", 0.907, 0.0755, 0.6833], ["O", 0.4847, 0.0088, 0.6404], ["Nb", 0.799, 0.9255, 0.8165], ["O", 0.3263, 0.1796, 0.6444], ["O", 0.6542, 0.3901, 0.7857], ["O", 0.3284, 0.1653, 0.9118], ["O", 0.199, 0.2295, 0.7533], ["O", 0.5082, 0.5169, 0.9651], ["O", 0.5021, 0.6725, 0.9158], ["O", 0.8564, 0.1717, 0.6381], ["O", 0.9536, 0.071, 0.8512], ["O", 0.019, 0.135, 0.9097], ["O", 0.9934, 0.7294, 0.6976], ["O", 0.0233, 0.6621, 0.9155], ["Si", 0.7536, 0.3875, 0.8127], ["Si", 0.1271, 0.1873, 0.8459], ["O", 0.8602, 0.5541, 0.8209], ["O", 0.6603, 0.0611, 0.6815], ["O", 0.1295, 0.47, 0.6868], ["O", 0.1356, 0.3003, 0.6423], ["Si", 0.6324, 0.2159, 0.8723], ["Nb", 0.5225, 0.3438, 0.931], ["Nb", 0.8002, 0.0201, 0.8843], ["O", 0.1676, 0.3494, 0.8584], ["O", 0.1463, 0.3124, 0.9652], ["O", 0.633, 0.5308, 0.9138], ["O", 0.1315, 0.8396, 0.6413], ["Si", 0.7326, 0.9612, 0.6757], ["O", 0.2346, 0.8971, 0.893], ["O", 0.4615, 0.094, 0.8685], ["O", 0.8094, 0.0447, 0.7903], ["Si", 0.1758, 0.5955, 0.6626], ["O", 0.667, 0.1571, 0.7423], ["O", 0.3809, 0.2157, 0.7912], ["O", 0.2268, 0.746, 0.6805], ["O", 0.4732, 0.4232, 0.7514], ["O", 0.6159, 0.2843, 0.9043], ["O", 0.2078, 0.9963, 0.6893]]}, "structure_after_r2scan": {"lattice_angstrom": [[9.228, 5.328, 0.0], [-9.228, 5.328, 0.0], [0.0, 0.0, 45.257]], "sites_fractional": [["Si", 0.0037, 0.5051, 0.6059], ["Si", 0.1597, 0.8343, 0.6058], ["Si", 0.9996, 1.0, 0.6027], ["Si", 0.1619, 0.3284, 0.6055], ["Si", 0.3297, 0.6621, 0.6054], ["Si", 0.3308, 0.1686, 0.6077], ["Si", 0.501, 0.5046, 0.6069], ["Si", 0.6702, 0.843, 0.6058], ["Si", 0.494, 0.9986, 0.6044], ["Si", 0.6667, 0.3249, 0.6078], ["Si", 0.8292, 0.6677, 0.6066], ["Si", 0.8349, 0.1685, 0.6021], ["C", 0.1676, 0.6709, 0.5916], ["C", 0.3281, 0.001, 0.5923], ["C", 0.1681, 0.1674, 0.5909], ["C", 0.331, 0.496, 0.5924], ["C", 0.4973, 0.8318, 0.5927], ["C", 0.5018, 0.3344, 0.5944], ["C", 0.6656, 0.6711, 0.5922], ["C", 0.8337, 0.0015, 0.5895], ["C", 0.6644, 0.1633, 0.5908], ["C", 0.8313, 0.4985, 0.5942], ["C", 0.9949, 0.8309, 0.5911], ["C", 0.0015, 0.3382, 0.5909], ["Si", 0.167, 0.6678, 0.55], ["Si", 0.3317, 0.0002, 0.5503], ["Si", 0.1678, 0.1672, 0.5497], ["Si", 0.3327, 0.4985, 0.5503], ["Si", 0.4995, 0.8327, 0.5503], ["Si", 0.5004, 0.3334, 0.5512], ["Si", 0.6666, 0.6678, 0.5504], ["Si", 0.8329, 0.9995, 0.5489], ["Si", 0.6661, 0.1663, 0.5495], ["Si", 0.8325, 0.4993, 0.551], ["Si", 0.9987, 0.8324, 0.5497], ["Si", 0.0009, 0.3349, 0.5496], ["C", 0.1667, 0.5, 0.5361], ["C", 0.3333, 0.8333, 0.5361], ["C", 0.1667, 1.0, 0.5361], ["C", 0.3333, 0.3333, 0.5361], ["C", 0.5, 0.6667, 0.5361], ["C", 0.5, 0.1667, 0.5361], ["C", 0.6667, 0.5, 0.5361], ["C", 0.8333, 0.8333, 0.5361], ["C", 0.6667, 1.0, 0.5361], ["C", 0.8333, 0.3333, 0.5361], ["C", 0.0, 0.6667, 0.5361], ["C", 0.0, 0.1667, 0.5361], ["Si", 0.1667, 0.5, 0.4943], ["Si", 0.3333, 0.8333, 0.4943], ["Si", 0.1667, 1.0, 0.4943], ["Si", 0.3333, 0.3333, 0.4943], ["Si", 0.5, 0.6667, 0.4943], ["Si", 0.5, 0.1667, 0.4943], ["Si", 0.6667, 0.5, 0.4943], ["Si", 0.8333, 0.8333, 0.4943], ["Si", 0.6667, 1.0, 0.4943], ["Si", 0.8333, 0.3333, 0.4943], ["Si", 0.0, 0.6667, 0.4943], ["Si", 0.0, 0.1667, 0.4943], ["C", 0.1667, 0.6667, 0.4803], ["C", 0.3333, 0.0, 0.4803], ["C", 0.1667, 0.1667, 0.4803], ["C", 0.3333, 0.5, 0.4803], ["C", 0.5, 0.8333, 0.4803], ["C", 0.5, 0.3333, 0.4803], ["C", 0.6667, 0.6667, 0.4803], ["C", 0.8333, 0.0, 0.4803], ["C", 0.6667, 0.1667, 0.4803], ["C", 0.8333, 0.5, 0.4803], ["C", 0.0, 0.8333, 0.4803], ["C", 0.0, 0.3333, 0.4803], ["Si", 0.1667, 0.6667, 0.4386], ["Si", 0.3333, 0.0, 0.4386], ["Si", 0.1667, 0.1667, 0.4386], ["Si", 0.3333, 0.5, 0.4386], ["Si", 0.5, 0.8333, 0.4386], ["Si", 0.5, 0.3333, 0.4386], ["Si", 0.6667, 0.6667, 0.4386], ["Si", 0.8333, 0.0, 0.4386], ["Si", 0.6667, 0.1667, 0.4386], ["Si", 0.8333, 0.5, 0.4386], ["Si", 0.0, 0.8333, 0.4386], ["Si", 0.0, 0.3333, 0.4386], ["C", 1.0, 0.5, 0.4248], ["C", 0.1667, 0.8333, 0.4248], ["C", 0.0, 0.0, 0.4248], ["C", 0.1667, 0.3333, 0.4248], ["C", 0.3333, 0.6667, 0.4248], ["C", 0.3333, 0.1667, 0.4248], ["C", 0.5, 0.5, 0.4248], ["C", 0.6667, 0.8333, 0.4248], ["C", 0.5, 1.0, 0.4248], ["C", 0.6667, 0.3333, 0.4248], ["C", 0.8333, 0.6667, 0.4248], ["C", 0.8333, 0.1667, 0.4248], ["Si", 1.0, 0.5, 0.383], ["Si", 0.1667, 0.8333, 0.383], ["Si", 0.0, 0.0, 0.383], ["Si", 0.1667, 0.3333, 0.383], ["Si", 0.3333, 0.6667, 0.383], ["Si", 0.3333, 0.1667, 0.383], ["Si", 0.5, 0.5, 0.383], ["Si", 0.6667, 0.8333, 0.383], ["Si", 0.5, 1.0, 0.383], ["Si", 0.6667, 0.3333, 0.383], ["Si", 0.8333, 0.6667, 0.383], ["Si", 0.8333, 0.1667, 0.383], ["C", 0.1667, 0.6667, 0.369], ["C", 0.3333, 0.0, 0.369], ["C", 0.1667, 0.1667, 0.369], ["C", 0.3333, 0.5, 0.369], ["C", 0.5, 0.8333, 0.369], ["C", 0.5, 0.3333, 0.369], ["C", 0.6667, 0.6667, 0.369], ["C", 0.8333, 0.0, 0.369], ["C", 0.6667, 0.1667, 0.369], ["C", 0.8333, 0.5, 0.369], ["C", 0.0, 0.8333, 0.369], ["C", 0.0, 0.3333, 0.369], ["H", 0.1667, 0.6667, 0.3454], ["H", 0.3333, 0.0, 0.3454], ["H", 0.1667, 0.1667, 0.3454], ["H", 0.3333, 0.5, 0.3454], ["H", 0.5, 0.8333, 0.3454], ["H", 0.5, 0.3333, 0.3454], ["H", 0.6667, 0.6667, 0.3454], ["H", 0.8333, 0.0, 0.3454], ["H", 0.6667, 0.1667, 0.3454], ["H", 0.8333, 0.5, 0.3454], ["H", 0.0, 0.8333, 0.3454], ["H", 0.0, 0.3333, 0.3454], ["Si", 0.9996, 0.4991, 0.0004], ["Si", 0.1671, 0.8303, 0.9996], ["Si", 0.0076, 0.0023, 0.9998], ["Si", 0.1632, 0.328, 0.0007], ["Si", 0.3339, 0.6583, 0.9989], ["Si", 0.3366, 0.1733, 0.9997], ["Si", 0.5015, 0.5007, 0.0014], ["Si", 0.6694, 0.8349, 0.0009], ["Si", 0.5011, 0.9978, 0.9999], ["Si", 0.6631, 0.3335, 0.9995], ["Si", 0.8381, 0.6666, 0.9994], ["Si", 0.8314, 0.164, 0.0002], ["C", 0.1701, 0.6648, 0.0134], ["C", 0.3341, 0.0008, 0.0117], ["C", 0.1692, 0.1668, 0.0149], ["C", 0.3321, 0.4954, 0.0143], ["C", 0.4982, 0.8291, 0.0137], ["C", 0.5015, 0.3354, 0.0147], ["C", 0.6707, 0.6679, 0.013], ["C", 0.838, 0.0005, 0.0139], ["C", 0.6657, 0.1673, 0.0136], ["C", 0.832, 0.498, 0.0137], ["C", 0.0022, 0.8334, 0.0137], ["C", 0.998, 0.332, 0.0133], ["Si", 0.1679, 0.6664, 0.0553], ["Si", 0.3332, 0.0, 0.0549], ["Si", 0.1672, 0.1667, 0.0559], ["Si", 0.3328, 0.4989, 0.0558], ["Si", 0.4989, 0.8321, 0.0554], ["Si", 0.5001, 0.3336, 0.056], ["Si", 0.668, 0.6671, 0.0554], ["Si", 0.8347, 0.0002, 0.0556], ["Si", 0.6665, 0.1672, 0.0554], ["Si", 0.8326, 0.4993, 0.0554], ["Si", 0.0002, 0.8335, 0.0554], ["Si", 0.9992, 0.333, 0.0555], ["C", 0.1667, 0.5, 0.0694], ["C", 0.3333, 0.8333, 0.0694], ["C", 0.1667, 1.0, 0.0694], ["C", 0.3333, 0.3333, 0.0694], ["C", 0.5, 0.6667, 0.0694], ["C", 0.5, 0.1667, 0.0694], ["C", 0.6667, 0.5, 0.0694], ["C", 0.8333, 0.8333, 0.0694], ["C", 0.6667, 1.0, 0.0694], ["C", 0.8333, 0.3333, 0.0694], ["C", 0.0, 0.6667, 0.0694], ["C", 0.0, 0.1667, 0.0694], ["Si", 0.1667, 0.5, 0.1113], ["Si", 0.3333, 0.8333, 0.1113], ["Si", 0.1667, 1.0, 0.1113], ["Si", 0.3333, 0.3333, 0.1113], ["Si", 0.5, 0.6667, 0.1113], ["Si", 0.5, 0.1667, 0.1113], ["Si", 0.6667, 0.5, 0.1113], ["Si", 0.8333, 0.8333, 0.1113], ["Si", 0.6667, 1.0, 0.1113], ["Si", 0.8333, 0.3333, 0.1113], ["Si", 0.0, 0.6667, 0.1113], ["Si", 0.0, 0.1667, 0.1113], ["C", 0.1667, 0.6667, 0.1252], ["C", 0.3333, 0.0, 0.1252], ["C", 0.1667, 0.1667, 0.1252], ["C", 0.3333, 0.5, 0.1252], ["C", 0.5, 0.8333, 0.1252], ["C", 0.5, 0.3333, 0.1252], ["C", 0.6667, 0.6667, 0.1252], ["C", 0.8333, 0.0, 0.1252], ["C", 0.6667, 0.1667, 0.1252], ["C", 0.8333, 0.5, 0.1252], ["C", 0.0, 0.8333, 0.1252], ["C", 0.0, 0.3333, 0.1252], ["Si", 0.1667, 0.6667, 0.1669], ["Si", 0.3333, 0.0, 0.1669], ["Si", 0.1667, 0.1667, 0.1669], ["Si", 0.3333, 0.5, 0.1669], ["Si", 0.5, 0.8333, 0.1669], ["Si", 0.5, 0.3333, 0.1669], ["Si", 0.6667, 0.6667, 0.1669], ["Si", 0.8333, 0.0, 0.1669], ["Si", 0.6667, 0.1667, 0.1669], ["Si", 0.8333, 0.5, 0.1669], ["Si", 0.0, 0.8333, 0.1669], ["Si", 0.0, 0.3333, 0.1669], ["C", 1.0, 0.5, 0.1807], ["C", 0.1667, 0.8333, 0.1807], ["C", 0.0, 0.0, 0.1807], ["C", 0.1667, 0.3333, 0.1807], ["C", 0.3333, 0.6667, 0.1807], ["C", 0.3333, 0.1667, 0.1807], ["C", 0.5, 0.5, 0.1807], ["C", 0.6667, 0.8333, 0.1807], ["C", 0.5, 1.0, 0.1807], ["C", 0.6667, 0.3333, 0.1807], ["C", 0.8333, 0.6667, 0.1807], ["C", 0.8333, 0.1667, 0.1807], ["Si", 1.0, 0.5, 0.2225], ["Si", 0.1667, 0.8333, 0.2225], ["Si", 0.0, 0.0, 0.2225], ["Si", 0.1667, 0.3333, 0.2225], ["Si", 0.3333, 0.6667, 0.2225], ["Si", 0.3333, 0.1667, 0.2225], ["Si", 0.5, 0.5, 0.2225], ["Si", 0.6667, 0.8333, 0.2225], ["Si", 0.5, 1.0, 0.2225], ["Si", 0.6667, 0.3333, 0.2225], ["Si", 0.8333, 0.6667, 0.2225], ["Si", 0.8333, 0.1667, 0.2225], ["C", 0.1667, 0.6667, 0.2365], ["C", 0.3333, 0.0, 0.2365], ["C", 0.1667, 0.1667, 0.2365], ["C", 0.3333, 0.5, 0.2365], ["C", 0.5, 0.8333, 0.2365], ["C", 0.5, 0.3333, 0.2365], ["C", 0.6667, 0.6667, 0.2365], ["C", 0.8333, 0.0, 0.2365], ["C", 0.6667, 0.1667, 0.2365], ["C", 0.8333, 0.5, 0.2365], ["C", 0.0, 0.8333, 0.2365], ["C", 0.0, 0.3333, 0.2365], ["H", 0.1667, 0.6667, 0.2601], ["H", 0.3333, 0.0, 0.2601], ["H", 0.1667, 0.1667, 0.2601], ["H", 0.3333, 0.5, 0.2601], ["H", 0.5, 0.8333, 0.2601], ["H", 0.5, 0.3333, 0.2601], ["H", 0.6667, 0.6667, 0.2601], ["H", 0.8333, 0.0, 0.2601], ["H", 0.6667, 0.1667, 0.2601], ["H", 0.8333, 0.5, 0.2601], ["H", 0.0, 0.8333, 0.2601], ["H", 0.0, 0.3333, 0.2601], ["O", 0.4826, 0.4588, 0.8117], ["O", 0.333, 0.3893, 0.9251], ["Si", 0.0255, 0.6209, 0.8271], ["Si", 0.1251, 0.4654, 0.7227], ["O", 0.1074, 0.7411, 0.802], ["Si", 0.3006, 0.0529, 0.8821], ["O", 0.3454, 0.2027, 0.9639], ["O", 0.1356, 0.1746, 0.8103], ["O", 0.1465, 0.9729, 0.7747], ["O", 0.6788, 0.916, 0.8531], ["O", 0.6678, 0.9888, 0.9166], ["O", 0.9991, 0.516, 0.9644], ["O", 0.8319, 0.4673, 0.7297], ["O", 0.6679, 0.2861, 0.6435], ["Si", 0.5839, 0.1348, 0.6634], ["O", 0.0291, 0.5252, 0.6418], ["O", 0.6863, 0.8698, 0.6422], ["O", 0.5106, 0.5271, 0.6428], ["O", 0.2745, 0.4686, 0.7311], ["O", 0.9541, 0.7204, 0.7548], ["Si", 0.4957, 0.3692, 0.7841], ["Nb", 0.1573, 0.1797, 0.9366], ["O", 0.2108, 0.1013, 0.8601], ["Si", 0.0266, 0.8132, 0.7841], ["Si", 0.0053, 0.6604, 0.9502], ["O", 0.7671, 0.8176, 0.8973], ["O", 0.6382, 0.3372, 0.9631], ["O", 0.1961, 0.6021, 0.8821], ["Si", 0.1361, 0.8258, 0.6772], ["O", 0.0357, 0.6972, 0.8584], ["Si", 0.5114, 0.5986, 0.8309], ["O", 0.0409, 0.0226, 0.9637], ["O", 0.4866, 0.164, 0.6865], ["O", 0.3602, 0.5909, 0.8391], ["O", 0.8172, 0.6721, 0.6428], ["Si", 0.3165, 0.3421, 0.7327], ["Si", 0.9712, 0.6296, 0.7281], ["O", 0.3363, 0.6263, 0.9625], ["O", 0.9998, 0.0162, 0.6384], ["O", 0.3185, 0.2722, 0.7005], ["Si", 0.2088, 0.1389, 0.7825], ["O", 0.6123, 0.7355, 0.8102], ["Si", 0.4065, 0.5507, 0.9416], ["Nb", 0.8116, 0.3025, 0.752], ["O", 0.5859, 0.6026, 0.8626], ["O", 0.1102, 0.604, 0.7337], ["Si", 0.9856, 0.1496, 0.6526], ["O", 0.6581, 0.3011, 0.8424], ["Si", 0.2012, 0.5056, 0.8534], ["O", 0.3127, 0.6352, 0.6412], ["O", 0.0877, 0.5104, 0.8302], ["O", 0.8635, 0.6657, 0.9632], ["Si", 0.6255, 0.6571, 0.8966], ["Si", 0.6658, 0.9942, 0.9512], ["Si", 0.333, 0.1543, 0.6799], ["O", 0.7523, 0.1686, 0.8755], ["Si", 0.1271, 0.7099, 0.8874], ["O", 0.8267, 0.2971, 0.7953], ["Nb", 0.6655, 0.6453, 0.6701], ["O", 0.9857, 0.3194, 0.7352], ["O", 0.1479, 0.8049, 0.9636], ["O", 0.808, 0.1401, 0.9643], ["O", 0.5215, 0.9947, 0.9638], ["O", 0.6683, 0.8528, 0.965], ["O", 0.9142, 0.8289, 0.8058], ["O", 0.6463, 0.5235, 0.6962], ["O", 0.681, 0.8083, 0.694], ["O", 0.9052, 0.0719, 0.6831], ["O", 0.4848, 0.0068, 0.64], ["Nb", 0.7939, 0.9085, 0.8167], ["O", 0.3247, 0.1755, 0.6441], ["O", 0.6504, 0.3763, 0.7847], ["O", 0.3194, 0.154, 0.9117], ["O", 0.1937, 0.2152, 0.7531], ["O", 0.5039, 0.5103, 0.9648], ["O", 0.495, 0.6622, 0.9152], ["O", 0.8547, 0.1681, 0.6378], ["O", 0.947, 0.058, 0.8509], ["O", 0.015, 0.1287, 0.9097], ["O", 0.9919, 0.7223, 0.6974], ["O", 0.0173, 0.6522, 0.9153], ["Si", 0.7464, 0.3696, 0.8122], ["Si", 0.1203, 0.1739, 0.8458], ["O", 0.8566, 0.5365, 0.8195], ["O", 0.6589, 0.0571, 0.6812], ["O", 0.1287, 0.4649, 0.6869], ["O", 0.1328, 0.2972, 0.642], ["Si", 0.6233, 0.2051, 0.8722], ["Nb", 0.5174, 0.3351, 0.9315], ["Nb", 0.7933, 0.0095, 0.8841], ["O", 0.1612, 0.3356, 0.8584], ["O", 0.1449, 0.3092, 0.9648], ["O", 0.6285, 0.5218, 0.9141], ["O", 0.1299, 0.8344, 0.6412], ["Si", 0.7306, 0.9565, 0.6757], ["O", 0.2272, 0.8842, 0.8922], ["O", 0.453, 0.083, 0.8682], ["O", 0.804, 0.0216, 0.7894], ["Si", 0.1744, 0.5902, 0.6626], ["O", 0.6637, 0.1501, 0.7398], ["O", 0.3772, 0.2024, 0.7905], ["O", 0.226, 0.741, 0.6804], ["O", 0.4673, 0.4113, 0.7514], ["O", 0.6081, 0.2761, 0.9038], ["O", 0.2069, 0.9906, 0.6889]]}, "definitions": "The barrier for holes is the channel's valence edge less the insulator's, and that for electrons is the insulator's conduction edge less the channel's. By our own rule, the glass's valence edge passes over one filled level for every 20 anions, which in oxides usually puts it 0.2 to 0.7 eV under the highest, and with nitrogen can put it further. Its conduction edge passes over up to as many empty levels that are spread over fewer than ten atoms.", "run_times": ["r²SCAN and HSE06 on the channel's crystal (8 atoms): 8 s on 16 vCPUs (Intel Xeon).", "melt, quench and vibrations of the glass with PET-MAD, 6 runs (124 atoms): 2,899 to 3,081 s each on 4 vCPUs (AMD EPYC).", "r²SCAN relaxation of the glass in the DFT code, 6 runs (124 atoms): 140 to 520 s each on 16 vCPUs (AMD EPYC, Intel Xeon).", "levels of the glass in the DFT code, once with HSE06 and twice with dielectric-dependent PBE0, 6 runs (124 atoms): 265 to 949 s each on 16 vCPUs (AMD EPYC, Intel Xeon).", "melt and quench of the insulator on the channel with PET-MAD, 10 runs (273 atoms): 760 to 2,359 s each on 16 vCPUs (AMD EPYC, Intel Xeon).", "r²SCAN relaxation of the stack in the DFT code, 10 runs (369 atoms): 163 to 709 s each on 16 vCPUs (AMD EPYC, Intel Xeon)."]}